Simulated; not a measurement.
{"material": "amorphous SiO₂/largely crystalline HfO₂ with an oxide layer of 75% Ge and 25% In", "family": "dipole layers between amorphous silica and largely crystalline hafnia", "design": {"dopant": "In", "codopant": "Ge", "share": 75}, "added_cations_1e14_per_cm2": {"Ge": 5.44, "In": 1.81}, "method": "Learned potentials made this structure. NEP89 quenched the two films, and PET-MAD relaxed them, and then, with every mass set to 25 u, melted the middle of the stack at 5000 K, held it at 3200 K for 4.5 ps, cooled it to 1400 K in 9 ps and then to 100 K, and relaxed it. r²SCAN at 500 eV (PAW, Γ point, dipole correction) then relaxed it for up to 12 steps, towards 0.12 eV/Å. Atoms tagged 0 stayed where the potentials put them, and those tagged 2 moved as one body. The undoped stacks' and crystalline oxides' values were calculated beforehand in the DFT code, with the same PAW files. A threshold shift is the vacuum step of a blank, which is the same stack with a layer of HfO₂, less this stack's.", "check_against_measurements": "This method missed its check: for six elements, differences between mean shifts were 0.32 V off, where 0.25 was allowed and predicting no change gives 0.44. That supports a large change's direction, and not its size. The other quantities are unchecked. No measured shift was compared for Ge. No measured shift was compared for In.", "limits": "There is no silicon channel, gate metal or fixed charge, and the layer was put at the interface by hand. The potentials have no explicit long-range electrostatics. PET-MAD's energies favour large dipoles more than r²SCAN's do, so it probably exaggerates differences between layers. The slab's free faces can set its gap. The melt's height is fixed by an assumed volume for each oxide, which the added thickness mostly repeats.", "note": "This is one small glass. Its step scatters from glass to glass by 0.6 to 1.2 V, depending on the layer, so only the mean of many is a prediction. A state's shares are as the DFT code divides it among the atoms, and another division would give other shares.", "zero_of_the_shifts": "The blank only adds HfO₂ to HfO₂, which should shift nothing, yet its vacuum step lies 0.26 ± 0.05 V from that of the stack with no layer, for an unknown cause. So the zero of these shifts is unsure by about that much, and those from the blank were mostly more negative than the measured ones. This layer's mean shift is negative from the blank and positive from the stack with no layer, so the calculation doesn't show which way it moves a threshold.", "threshold_shift_of_all_cells_V": {"mean": -0.107, "standard_error": 0.071, "cells": 124, "mean_from_the_stack_with_no_layer": 0.168}, "r2SCAN": {"vacuum_step_hafnia_less_silica_eV": -1.643, "slab_gap_eV": 2.914, "highest_filled_state_shares": {"Si": 0.03, "O": 0.95, "Hf": 0.0, "Ge": 0.0, "In": 0.01}, "lowest_empty_state_shares": {"Si": 0.02, "O": 0.52, "Hf": 0.17, "Ge": 0.14, "In": 0.15}, "threshold_shift_V": 0.247, "largest_force_left_eV_per_angstrom": 0.098, "dopants": {"Ge": {"effective_coordination_number": 3.93, "oxygen_bond_angstrom": 1.759, "share_of_its_oxygens_on_Si": 0.23, "share_of_its_oxygens_on_Hf": 0.64}, "In": {"effective_coordination_number": 4.65, "oxygen_bond_angstrom": 2.116, "share_of_its_oxygens_on_Si": 0.5, "share_of_its_oxygens_on_Hf": 0.25}}, "Si_O_Si_bridges": 42, "oxygens_on_one_Si": 12, "O_O_bonds": 0}, "structure_from_the_learned_potentials": {"cell_angstrom": [10.5, 10.5, 29.0], "elements": "Si O O Si O O O O O O O O O O Si O O O O Si O Si O Si O O O Si O O Si O Si Si O O O O O Si O O Si Si Si Si Si O O O O O O Si Si O O O Si Si Si Si O O O O O O Si Si O O O O Hf O O Hf Hf O O Hf O O O O O Hf Hf O O Hf Hf O O Hf O O O O O Hf O O O Hf Hf Hf O O Hf O O O Hf O O O O O O O O Hf O Hf Hf Hf Hf O O O O O O O O Hf Hf Hf Hf O O O O Ge O O O O O In O O Ge O O O Ge O O Ge In O Ge Ge O", "tags": "10011111001101001000000010101101100110010001010000011001001111001111100122122122222111111222112121112121222112121222112211221121211122121222111111111111111111111111111", "positions_angstrom": [[5.305, 4.69, 9.784], [6.033, 1.217, 6.373], [3.886, 8.082, 8.689], [2.927, 3.254, 11.008], [0.36, 1.691, 12.586], [10.226, 7.734, 11.413], [10.098, 0.557, 9.991], [6.337, 3.442, 9.726], [4.447, 2.524, 8.1], [1.002, 2.716, 5.337], [3.703, 2.868, 12.387], [7.654, 1.568, 10.942], [8.086, 0.843, 8.059], [1.655, 7.9, 9.876], [3.244, 1.565, 8.63], [6.092, 9.52, 7.906], [1.54, 3.94, 11.304], [9.304, 9.105, 8.108], [6.905, 5.936, 6.102], [1.547, 9.244, 5.94], [5.449, 5.414, 8.352], [9.769, 4.477, 8.569], [0.288, 3.91, 7.469], [2.596, 6.413, 6.063], [6.571, 10.254, 12.519], [10.462, 9.365, 5.661], [7.968, 9.664, 10.241], [6.982, 0.121, 7.076], [1.36, 6.826, 15.033], [3.793, 4.246, 10.059], [2.14, 1.703, 5.951], [8.001, 3.948, 11.672], [6.674, 6.475, 11.966], [4.805, 9.402, 8.876], [7.857, 9.764, 6.007], [8.951, 3.245, 9.276], [2.277, 7.558, 12.394], [8.753, 5.523, 7.879], [1.642, 5.239, 5.465], [4.851, 4.912, 17.133], [5.622, 3.816, 6.201], [9.032, 7.354, 6.044], [8.516, 5.862, 6.315], [7.78, 0.099, 11.544], [4.952, 2.414, 6.549], [0.06, 0.45, 11.574], [9.152, 8.893, 6.473], [4.192, 6.049, 6.044], [2.104, 0.169, 5.399], [2.278, 7.878, 5.358], [9.487, 4.816, 5.454], [2.785, 1.87, 10.129], [1.22, 9.847, 11.631], [5.515, 5.344, 6.716], [2.284, 7.912, 8.441], [5.212, 9.496, 10.425], [2.138, 6.531, 7.618], [2.01, 1.713, 7.587], [8.913, 10.333, 9.085], [1.231, 8.239, 11.372], [9.583, 6.241, 11.204], [7.754, 3.065, 10.358], [3.814, 0.082, 8.467], [1.738, 9.137, 7.544], [10.16, 5.445, 9.873], [9.164, 10.471, 12.442], [5.654, 5.635, 11.042], [3.998, 9.911, 12.651], [5.354, 9.301, 12.008], [0.465, 4.179, 5.879], [3.65, 2.209, 5.602], [5.806, 7.804, 12.382], [7.383, 10.026, 23.597], [2.135, 3.015, 23.614], [7.338, 8.184, 19.499], [2.135, 10.019, 23.602], [4.578, 6.512, 23.663], [2.578, 8.661, 19.23], [6.007, 3.015, 22.123], [9.822, 3.019, 23.66], [7.382, 3.022, 23.59], [0.762, 10.02, 22.131], [9.824, 6.522, 23.654], [10.348, 1.222, 18.567], [6.323, 9.915, 20.013], [9.273, 7.986, 19.013], [4.41, 4.641, 18.688], [4.131, 3.792, 14.046], [6.877, 4.74, 19.238], [2.134, 6.522, 23.613], [4.578, 3.01, 23.658], [0.764, 3.021, 22.14], [2.689, 5.121, 19.64], [8.092, 2.544, 18.311], [10.147, 4.77, 21.845], [3.765, 0.475, 17.313], [2.171, 8.267, 21.651], [1.046, 7.858, 17.906], [6.734, 7.676, 17.714], [8.06, 10.182, 18.121], [7.419, 8.269, 21.646], [1.264, 8.66, 15.896], [10.146, 8.271, 21.839], [9.921, 5.533, 12.603], [2.174, 4.772, 21.658], [8.677, 8.27, 23.228], [3.427, 1.262, 23.236], [6.952, 1.241, 19.391], [3.392, 6.958, 19.639], [7.421, 4.777, 21.642], [1.733, 1.338, 19.5], [4.578, 10.012, 23.661], [6.057, 9.251, 15.77], [9.824, 10.02, 23.654], [8.674, 1.27, 23.225], [7.418, 1.27, 21.639], [3.424, 8.397, 14.89], [6.297, 6.517, 20.028], [10.146, 1.273, 21.841], [4.891, 1.263, 21.839], [0.916, 9.885, 19.935], [1.462, 10.053, 14.399], [4.896, 4.766, 21.848], [3.426, 8.262, 23.236], [6.134, 2.938, 19.993], [1.738, 3.575, 16.533], [8.674, 4.77, 23.228], [10.143, 9.62, 18.182], [6.008, 10.016, 22.128], [8.682, 5.38, 19.041], [8.014, 0.966, 15.611], [0.864, 6.206, 20.039], [2.171, 1.275, 21.651], [4.894, 8.264, 21.845], [1.865, 5.197, 17.783], [7.384, 6.521, 23.607], [1.389, 3.197, 20.006], [0.765, 6.52, 22.136], [6.013, 6.516, 22.133], [3.43, 4.763, 23.241], [10.397, 6.071, 18.41], [4.08, 8.89, 17.649], [3.819, 0.737, 15.301], [4.576, 6.41, 16.474], [9.941, 9.253, 16.231], [3.207, 10.067, 14.166], [1.837, 10.065, 17.372], [3.853, 5.686, 13.702], [9.022, 3.301, 14.076], [3.409, 0.14, 19.37], [0.13, 2.032, 16.062], [0.439, 3.853, 12.985], [10.318, 4.085, 17.381], [7.076, 5.774, 13.392], [2.737, 6.958, 13.958], [6.434, 4.676, 17.28], [3.944, 3.928, 16.172], [6.08, 3.382, 13.975], [5.311, 7.959, 16.798], [1.914, 3.689, 14.56], [8.004, 6.681, 11.075], [7.58, 4.073, 13.387], [9.638, 1.23, 14.363], [5.823, 0.872, 17.607], [7.069, 10.448, 16.595], [9.614, 2.468, 17.484], [2.586, 2.124, 17.73]]}, "structure_after_r2SCAN": {"cell_angstrom": [10.5, 10.5, 29.0], "elements": "Si O O Si O O O O O O O O O O Si O O O O Si O Si O Si O O O Si O O Si O Si Si O O O O O Si O O Si Si Si Si Si O O O O O O Si Si O O O Si Si Si Si O O O O O O Si Si O O O O Hf O O Hf Hf O O Hf O O O O O Hf Hf O O Hf Hf O O Hf O O O O O Hf O O O Hf Hf Hf O O Hf O O O Hf O O O O O O O O Hf O Hf Hf Hf Hf O O O O O O O O Hf Hf Hf Hf O O O O Ge O O O O O In O O Ge O O O Ge O O Ge In O Ge Ge O", "tags": "10011111001101001000000010101101100110010001010000011001001111001111100122122122222111111222112121112121222112121222112211221121211122121222111111111111111111111111111", "positions_angstrom": [[5.364, 4.65, 9.764], [6.033, 1.217, 6.373], [3.886, 8.082, 8.689], [3.022, 3.209, 11.042], [0.444, 1.602, 12.574], [10.398, 7.522, 11.654], [10.146, 0.523, 9.972], [6.373, 3.388, 9.663], [4.447, 2.524, 8.1], [1.002, 2.716, 5.337], [3.864, 2.651, 12.316], [7.676, 1.505, 10.898], [8.086, 0.843, 8.059], [1.539, 7.863, 9.816], [3.244, 1.565, 8.63], [6.092, 9.52, 7.906], [1.737, 4.012, 11.498], [9.304, 9.105, 8.108], [6.905, 5.936, 6.102], [1.547, 9.244, 5.94], [5.449, 5.414, 8.352], [9.769, 4.477, 8.569], [0.288, 3.91, 7.469], [2.596, 6.413, 6.063], [6.629, 10.18, 12.5], [10.462, 9.365, 5.661], [8.024, 9.613, 10.226], [6.982, 0.121, 7.076], [1.527, 6.446, 14.722], [3.866, 4.209, 10.093], [2.14, 1.703, 5.951], [8.005, 3.865, 11.636], [6.759, 6.41, 11.968], [4.805, 9.402, 8.876], [7.857, 9.764, 6.007], [8.973, 3.217, 9.246], [2.545, 7.47, 12.2], [8.753, 5.523, 7.879], [1.642, 5.239, 5.465], [5.12, 4.408, 17.04], [5.622, 3.816, 6.201], [9.032, 7.354, 6.044], [8.516, 5.862, 6.315], [7.823, 0.048, 11.522], [4.952, 2.414, 6.549], [0.127, 0.38, 11.543], [9.152, 8.893, 6.473], [4.192, 6.049, 6.044], [2.104, 0.169, 5.399], [2.278, 7.878, 5.358], [9.487, 4.816, 5.454], [2.727, 1.892, 10.108], [1.259, 9.747, 11.62], [5.515, 5.344, 6.716], [2.284, 7.912, 8.441], [5.281, 9.46, 10.398], [2.138, 6.531, 7.618], [2.01, 1.713, 7.587], [8.932, 10.333, 9.074], [1.326, 8.141, 11.366], [9.653, 6.114, 11.281], [7.777, 3.002, 10.316], [3.814, 0.082, 8.467], [1.738, 9.137, 7.544], [10.2, 5.381, 9.904], [9.219, 10.42, 12.4], [5.778, 5.58, 11.005], [4.061, 9.804, 12.593], [5.429, 9.224, 11.97], [0.465, 4.179, 5.879], [3.65, 2.209, 5.602], [5.872, 7.73, 12.355], [7.668, 9.404, 23.526], [2.42, 2.392, 23.544], [7.673, 7.374, 19.464], [2.42, 9.397, 23.531], [4.863, 5.89, 23.592], [2.807, 8.088, 19.121], [6.292, 2.393, 22.052], [10.107, 2.396, 23.59], [7.667, 2.4, 23.52], [1.047, 9.398, 22.06], [10.109, 5.9, 23.583], [10.588, 0.774, 18.588], [6.742, 9.253, 19.912], [9.592, 7.592, 18.927], [4.715, 4.105, 18.606], [4.3, 3.538, 13.982], [7.113, 4.087, 19.127], [2.42, 5.9, 23.542], [4.863, 2.387, 23.587], [1.049, 2.399, 22.069], [2.965, 4.554, 19.559], [8.327, 2.194, 18.43], [10.432, 4.147, 21.774], [3.984, -0.041, 17.244], [2.456, 7.645, 21.58], [1.331, 7.32, 17.769], [6.923, 7.31, 17.685], [8.396, 9.952, 17.864], [7.704, 7.647, 21.575], [1.423, 8.182, 15.764], [10.431, 7.649, 21.768], [9.849, 5.286, 12.647], [2.459, 4.15, 21.587], [8.962, 7.648, 23.157], [3.712, 0.64, 23.165], [7.201, 0.614, 19.314], [3.627, 6.393, 19.544], [7.706, 4.155, 21.571], [2.009, 0.768, 19.45], [4.863, 9.39, 23.59], [6.242, 8.782, 15.676], [10.109, 9.398, 23.583], [8.959, 0.648, 23.154], [7.703, 0.648, 21.568], [3.617, 8.04, 14.738], [6.468, 5.838, 19.968], [10.431, 0.651, 21.77], [5.176, 0.641, 21.768], [1.178, 9.321, 19.854], [1.598, 9.675, 14.378], [5.181, 4.144, 21.777], [3.712, 7.64, 23.166], [6.341, 2.305, 19.932], [1.967, 3.08, 16.53], [8.959, 4.147, 23.157], [10.391, 9.205, 18.059], [6.294, 9.393, 22.057], [8.765, 5.22, 18.945], [7.957, 0.548, 15.298], [1.11, 5.638, 19.968], [2.456, 0.652, 21.58], [5.18, 7.641, 21.774], [2.16, 4.693, 17.711], [7.669, 5.899, 23.536], [1.674, 2.626, 19.94], [1.05, 5.898, 22.065], [6.298, 5.894, 22.062], [3.715, 4.141, 23.17], [10.627, 5.656, 18.356], [4.213, 8.351, 17.488], [3.987, 0.35, 15.28], [4.872, 5.904, 16.371], [10.112, 8.676, 16.166], [3.321, 9.74, 14.128], [1.986, 9.603, 17.287], [4.022, 5.398, 13.514], [9.112, 3.188, 14.105], [3.667, -0.445, 19.286], [0.19, 1.636, 16.061], [0.564, 3.744, 13.098], [10.556, 3.656, 17.493], [7.144, 5.703, 13.397], [2.932, 6.694, 13.708], [6.705, 4.148, 17.167], [4.168, 3.445, 16.107], [6.249, 3.266, 13.929], [5.532, 7.486, 16.701], [2.068, 3.37, 14.59], [8.115, 6.656, 11.128], [7.727, 4.028, 13.358], [9.622, 1.124, 14.298], [6.03, 0.353, 17.552], [7.262, 10.013, 16.444], [9.84, 2.055, 17.586], [2.833, 1.606, 17.69]]}, "run_times": ["melt and quench of 2 cells with the learned potential PET-MAD, 64 runs (167 atoms): 2,345 to 8,513 s each on 4 vCPUs (AMD EPYC, Intel Xeon).", "r²SCAN relaxation, 126 runs (167 atoms): 116 to 744 s each on 16 vCPUs (AMD EPYC, Intel Xeon).", "HSE06 single point, 4 runs (167 atoms): 436 to 985 s each on 16 vCPUs (AMD EPYC, Intel Xeon).", "r²SCAN relaxation (167 atoms): 988 s on 16 vCPUs (Intel Xeon)."]}